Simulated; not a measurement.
{"formula": "AcSF", "space_group": "P4/nmm", "property": "point defect", "of": {"defect": "N on S's site"}, "method": {"name": "HSE06 supercell at one k-point, with the atoms held where r²SCAN left them after a search in PBEsol, and corrected for its size", "program": "VASP 6.6.1, with our DFT code for the band gap and the permittivities, and pydefect 0.10.1 for the correction", "known_error": "Only two deep acceptors' levels were checked, which were 0.06 and 0.13 eV deeper than measured."}, "notes": ["Charges from +3 to −1 were calculated, in a supercell of 48 atoms whose images lie 11.0 Å apart. There, at one mean-value k-point, away from Γ, VASP relaxed 17 defect structures with PBEsol, and then, with r²SCAN, the best at each charge that the defect held. A relaxation stops, often at its first step in the second functional, once it is predicted to gain under 4 meV more in the first or 8 meV in the second, and that gain is counted. One that runs out of steps may have up to 50 meV left. The size correction (after Kumagai and Oba) uses a static permittivity of 15.4 to 15.9 by axis.", "Only the nearest neighbours are listed, so longer bonds may be left out.", "The remaining notes are on the crystal's structure and ground state.", "The gap in r²SCAN is typically 20 to 30% too narrow, by our tests."], "caution": "Some of these results are doubtful; see the notes after them.", "structure": {"origin_choice": 2, "cell": {"a": 4.218, "c": 7.1}, "sites": [["Ac", "2c", 0.25, 0.25, 0.2299], ["S", "2c", 0.25, 0.25, 0.6566], ["F", "2a", 0.75, 0.25, 0]], "relaxed_in": "r²SCAN", "starting_structure": "a guess, made by putting other elements into another crystal's structure, and relaxing or resizing it with learned potentials"}, "values": {"host_band_gap_eV": 2.92, "stable_charges": [3, 2, 1, -1], "further_charges_may_be_stable": true, "transition_levels": [{"charges": "+3/+2", "above_valence_band_eV": 0.16, "below_conduction_band_eV": 2.75}, {"charges": "+2/+1", "above_valence_band_eV": 1.45, "below_conduction_band_eV": 1.46}, {"charges": "+1/-1", "above_valence_band_eV": 1.6, "below_conduction_band_eV": 1.32}]}, "ground_state": {"method": "r²SCAN", "program": "our DFT code", "energy_above_hull_meV_per_atom": 0, "magnetic_order": "none"}, "notes_on_the_results": {"notes": ["VASP then ran HSE06 on five of the defect's structures and on the perfect cell, with the atoms held. Those are the states that were stable in r²SCAN or might become so, and the hybrid hasn't tested any other charge. The valence-band top is the perfect cell's highest level, moved by r²SCAN's step from its k-point to the true top, and the gap of 2.9 eV is HSE06's by our DFT code. These values leave out spin–orbit coupling, which narrows the ground state's gap by 0.07 eV.", "As the Fermi level rises through the gap, the defect's charge goes from +3 to +2, then +1, then −1. (+3/+2) lies 0.16 eV above the valence-band top and 2.75 eV below the conduction-band bottom. (+2/+1) lies 1.45 eV above the valence-band top and 1.46 eV below the conduction-band bottom. (+1/−1) lies 1.60 eV above the valence-band top and 1.32 eV below the conduction-band bottom. It takes more than one electron at once, but there the charge 0 lies 0.08 eV higher, so near that a negative U isn't shown.", "Counting from the valence-band top, the study from r²SCAN's energies, in the same gap, has (+3/+2) at 0.11 eV; (+2/0) at 1.46 eV; (0/−1) at 1.60 eV.", "At a charge of −1, it has 3 Ac at 2.44 to 2.60 Å and 3 F at 3.11 to 3.29 Å, where S had 5 Ac at 3.03 to 3.09 Å and 4 F at 3.22 Å (of which 2 Ac are now 3.38 Å away and 1 F is now 3.48 Å away), and lies 0.4 Å off the site. At a charge of +1, it has 1 S at 1.77 Å, 3 Ac at 2.57 to 2.74 Å and 1 F at 3.27 Å, where S had 5 Ac at 3.03 to 3.09 Å and 4 F at 3.22 Å (of which 2 Ac are now 3.95 to 4.51 Å away and 3 F are now 3.57 to 4.37 Å away), and lies 1.4 Å off the site. At a charge of +2, with one unpaired electron and 77% of the atoms' spin on one N, it has 1 S at 1.69 Å and 2 Ac at 2.61 to 2.64 Å, where S had 5 Ac at 3.03 to 3.09 Å and 4 F at 3.22 Å (of which 3 Ac are now 3.77 to 4.76 Å away and 4 F are now 3.55 to 4.46 Å away), and lies 1.6 Å off the site. At a charge of +3, it has 1 S at 1.60 Å, 2 Ac at 2.64 to 2.74 Å and 1 F at 3.39 Å, where S had 5 Ac at 3.03 to 3.09 Å and 4 F at 3.22 Å (of which 3 Ac are now 3.57 to 4.56 Å away and 3 F are now 3.55 to 4.30 Å away), and lies 1.4 Å off the site, and one S atom has moved 1.2 Å towards the defect's site, and two S have formed a bond of 2.39 Å.", "That near the valence-band top, and at so high a charge, (+3/+2) may not lie in the gap at all, given the error of the correction for the cell's size.", "In the study in r²SCAN, the last hole at a charge of +3 is bound hardly more deeply, if at all, than one that traps itself in the perfect crystal, which gains 0.34 eV with its self-interaction avoided. So it may belong or pass to the host, and that charge may not be stable. HSE06 often makes so wide a gap too narrow, by a few tenths of an eV or, in the widest, by over 2 eV, so levels may lie further from one edge or both than is given, and one just inside the true gap may be missed."]}, "run_times": {"this_property": ["Our DFT code, r²SCAN single point (6 atoms, 64 k-points): 4 s on 4 vCPUs (Intel Xeon).", "Our DFT code, HSE06 single point with band energies (6 atoms, 64 k-points, bands at 1 k-point): 24 s on 16 vCPUs (AMD EPYC).", "Our DFT code, r²SCAN single point with band energies (6 atoms, 144 k-points, bands at 4 k-points): 7 s on 4 vCPUs (Intel Xeon).", "Our DFT code, r²SCAN DFPT Γ-point phonons, permittivity and Born charges with their ground state (6 atoms, 128 k-points, 128-point k-mesh for the field's response in a reduced basis, 864-point k-mesh for the sum of the electric susceptibility): 65 s on 16 vCPUs (Intel Xeon).", "pydefect, finite-size charge corrections, 21 runs: 2 to 4 s each on 4 vCPUs, summing to 50 s.", "Its runs, timed or not, include those on the perfect crystal, and the semilocal search for the defect's structures."]}}